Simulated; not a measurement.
{"formula": "BaLaFe2O6", "space_group": "P4/mmm", "property": "magnetic ground state among collinear orders", "method": {"name": "r²SCAN+U (U = 2.5 eV on Fe)", "program": "dft", "known_error": "On oxides and halides with a U in our tests, it told rightly whether a magnet has a net moment or is an antiferromagnet in 158 of 184, missed measured ordered moments by 0.3 μB on average, and gave an order to 10 of 11 that really have none. Its competing phases and elements may have used any of our builds. Put on one zero, their energies agreed within 0.13 meV per atom in nine of ten, but about one magnetic run in fifty ended in another state."}, "notes": ["The moments are spins alone, and a site's is that within a sphere whose radius is about 0.4 of its atom's shortest bond.", "A label such as O2 counts that element's sites, in the structure's order."], "caution": "Some of these results are doubtful; see the notes after them.", "structure": {"cell": {"a": 3.944, "c": 7.843}, "sites": [["Ba", "1a", 0, 0, 0], ["La", "1b", 0, 0, 0.5], ["Fe", "2h", 0.5, 0.5, 0.2504], ["O", "1c", 0.5, 0.5, 0], ["O", "1d", 0.5, 0.5, 0.5], ["O", "4i", 0, 0.5, 0.2696]], "relaxed_in": "r²SCAN+U (U = 2.5 eV on Fe)", "starting_structure": "a guess, made by putting other elements into another crystal's structure, and relaxing or resizing it with learned potentials"}, "values": {"magnetic_order": "antiferromagnetic", "kind_of_order_is_decided_in_this_method": true, "net_moment_μB_per_formula_unit": 0.0, "site_moments_μB": {"Fe": [3.74, -3.74], "O2": [0.03, -0.03], "O3": [0.11, -0.11]}, "list_of_orders": [{"order": "the ground state's order (spins opposed in none of the Fe–Fe pairs at 3.90 Å and 1/5 at 3.95 Å)", "energy_meV_per_magnetic_atom": -17.1}, {"order": "parallel spins", "energy_meV_per_magnetic_atom": 0}, {"order": "spins opposed in none of the Fe–Fe pairs at 3.90 Å and 2/5 at 3.95 Å", "energy_meV_per_magnetic_atom": 15.6}, {"order": "spins opposed in none of the Fe–Fe pairs at 3.90 Å and 3/5 at 3.95 Å", "energy_meV_per_magnetic_atom": 16.5}, {"order": "spins opposed in all of the Fe–Fe pairs at 3.90 Å and all at 3.95 Å", "energy_meV_per_magnetic_atom": 126}]}, "ground_state": {"method": "r²SCAN+U", "program": "dft", "energy_above_hull_meV_per_atom": 5}, "notes_on_the_results": {"notes": ["By their coarse meshes of k-points, the list's energies can be several meV off.", "Spins are opposed in half of the Fe–Fe pairs at 3.92 Å and in none at 3.94 Å. The spins form (001) layers 3.9 Å apart, two up and two down. The pairs that O bridges at over 140° are Fe–O–Fe at 3.92 Å (180°), half opposed; and Fe–O–Fe at 3.94 Å (171°), all parallel.", "This is the lowest state found from 13 collinear starts. The list's distances and energies, per Fe, are from rougher runs with fewer k-points, on the structure relaxed from parallel spins. With the two compared states relaxed and with the full k-points, this state lies 21 meV per Fe below parallel spins. The list leaves out further states, from +25 up.", "The Fe ions lie on a symmetry axis and, by a rough count from the net moment, may have their d level partly filled, and no run started from a Jahn–Teller distortion that alternates from ion to ion. So r²SCAN+U could have missed a gap that needs such a distortion, or an order of the orbitals or charges.", "The electrons with a U may settle in several states, and this is the lowest that a search found in this cell.", "The crystal comes out as a metal with its U, which suits insulators: a U favours moments, and an order of charges or orbitals that would open a gap can be missed."]}}